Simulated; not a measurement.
{"series": "Capture at the levels of S_Si in 4H-SiC", "what_changes": "the charge", "about": "These values are gathered from the members' own records, and the series may have further members that aren't given here. A pair of members is compared in the methods that have both. The methods disagree on it if two put it in opposite orders, each by more than any stated margin, and it's otherwise too close to tell if one is within that margin. Signs are counted likewise. A percentage is null where the mean size is within the margin. Agreement between methods doesn't show that they're right.", "quantities": [{"quantity": "the level above the valence band, in eV", "methods_and_checks": ["DFT, in supercells of 120 to 224 sites, with the screened hybrid HSE06, r²SCAN with 1/ε∞ of exact exchange (DD-r²SCAN), the middle-range hybrid HISS and plain r²SCAN. Each has its own band edges and its own curves, along the line between the two charges' minima. A small v is a vacancy. HSE06's levels passed their lab check, missing 55 measured ones, mostly in Si, Ge and GaN, by 0.13 eV on average (10% of the gap), while HISS's and r²SCAN's failed it. HSE06's differences within a host missed by 0.14 eV, nearly their own mean size, its only three in oxides were about 0.4 eV too shallow, and no gate oxide or silicon nitride was checked."], "members": [{"member": "(+2/+1)", "note": "It lies on the quasi-cubic site of Si. Its own record has further notes.", "HSE06": 2.09, "DD-r²SCAN": 2.11, "HISS": 2.33, "r²SCAN": 1.59}, {"member": "(+1/0)", "note": "It lies on the quasi-cubic site of Si. Its own record has further notes.", "HSE06": 2.2, "DD-r²SCAN": 2.4, "HISS": 2.56, "r²SCAN": 1.85}, {"member": "(0/-1)", "note": "It lies on the quasi-cubic site of Si. Its own record has further notes.", "HSE06": 2.88, "DD-r²SCAN": 2.96, "HISS": 3.31, "r²SCAN": 2.36}, {"member": "(-1/-2)", "note": "It lies on the quasi-cubic site of Si. It's outside the gap in r²SCAN.", "HSE06": 3.04, "DD-r²SCAN": 3.23, "HISS": 3.44, "r²SCAN": 2.66}], "agreement": {"margin": 0.03, "all methods": {"on_each_member's_sign": {"agree": 4, "disagree": 0}, "on_each_pair's_order": {"agree": 6, "disagree": 0}}, "DD-r²SCAN against HSE06": {"on_each_member's_sign": {"agree": 4, "disagree": 0}, "on_each_pair's_order": {"agree": 6, "disagree": 0}, "mean_difference": 0.122, "mean_absolute_difference_as_percent_of_the_mean_size": 4.8, "mean_absolute_difference_in_changes_between_members_as_percent_of_their_mean_size": 18.4}, "HISS against HSE06": {"on_each_member's_sign": {"agree": 4, "disagree": 0}, "on_each_pair's_order": {"agree": 6, "disagree": 0}, "mean_difference": 0.358, "mean_absolute_difference_as_percent_of_the_mean_size": 14.0, "mean_absolute_difference_in_changes_between_members_as_percent_of_their_mean_size": 17.3}, "r²SCAN against HSE06": {"on_each_member's_sign": {"agree": 4, "disagree": 0}, "on_each_pair's_order": {"agree": 6, "disagree": 0}, "mean_difference": -0.437, "mean_absolute_difference_as_percent_of_the_mean_size": 17.1, "mean_absolute_difference_in_changes_between_members_as_percent_of_their_mean_size": 17.8}}}, {"quantity": "the mean of the two charges' relaxation energies, in eV", "methods_and_checks": ["DFT, in supercells of 120 to 224 sites, with the screened hybrid HSE06, r²SCAN with 1/ε∞ of exact exchange (DD-r²SCAN), the middle-range hybrid HISS and plain r²SCAN. Each has its own band edges and its own curves, along the line between the two charges' minima. A small v is a vacancy. These missed their lab check: 20 in HSE06, mostly in GaN, were too large by 0.17 eV on average (53% of their mean), as an offset and not a factor, though changes within a host were good to 28%."], "members": [{"member": "(+2/+1)", "note": "It lies on the quasi-cubic site of Si. Its own record has further notes. HSE06's, HISS's and r²SCAN's rest on an extended curve.", "HSE06": 1.16, "DD-r²SCAN": 1.1, "HISS": 1.37, "r²SCAN": 1.07}, {"member": "(+1/0)", "note": "It lies on the quasi-cubic site of Si. Its own record has further notes.", "HSE06": 0.43, "DD-r²SCAN": 0.44, "HISS": 0.49, "r²SCAN": 0.39}, {"member": "(0/-1)", "note": "It lies on the quasi-cubic site of Si. Its own record has further notes. HSE06's and r²SCAN's rest on an extended curve.", "HSE06": 0.49, "DD-r²SCAN": 0.52, "HISS": 0.56, "r²SCAN": 0.45}, {"member": "(-1/-2)", "note": "It lies on the quasi-cubic site of Si.", "HSE06": 0.46, "DD-r²SCAN": 0.43, "HISS": 0.49, "r²SCAN": 0.38}], "agreement": {"margin": 0.03, "all methods": {"on_each_member's_sign": {"agree": 4, "disagree": 0}, "on_each_pair's_order": {"agree": 4, "disagree": 0}}, "DD-r²SCAN against HSE06": {"on_each_member's_sign": {"agree": 4, "disagree": 0}, "on_each_pair's_order": {"agree": 4, "disagree": 0}, "mean_difference": -0.0125, "mean_absolute_difference_as_percent_of_the_mean_size": 5.1, "mean_absolute_difference_in_changes_between_members_as_percent_of_their_mean_size": 14.0}, "HISS against HSE06": {"on_each_member's_sign": {"agree": 4, "disagree": 0}, "on_each_pair's_order": {"agree": 4, "disagree": 0}, "mean_difference": 0.0925, "mean_absolute_difference_as_percent_of_the_mean_size": 14.6, "mean_absolute_difference_in_changes_between_members_as_percent_of_their_mean_size": 24.8}, "r²SCAN against HSE06": {"on_each_member's_sign": {"agree": 4, "disagree": 0}, "on_each_pair's_order": {"agree": 4, "disagree": 0}, "mean_difference": -0.0625, "mean_absolute_difference_as_percent_of_the_mean_size": 9.8, "mean_absolute_difference_in_changes_between_members_as_percent_of_their_mean_size": 8.6}}}, {"quantity": "the classical barrier to capturing an electron, in eV, where the level is in the gap and the curves give one under 2.5", "methods_and_checks": ["DFT, in supercells of 120 to 224 sites, with the screened hybrid HSE06, r²SCAN with 1/ε∞ of exact exchange (DD-r²SCAN), the middle-range hybrid HISS and plain r²SCAN. Each has its own band edges and its own curves, along the line between the two charges' minima. A small v is a vacancy. These missed their lab check: half of 16 in HSE06 were 0.12 to 2.3 eV where the measured activation energy is under 0.09, so a high one doesn't show that the real capture is slow."], "members": [{"member": "(+2/+1)", "note": "It lies on the quasi-cubic site of Si. Its own record has further notes. HSE06's, DD-r²SCAN's, HISS's and r²SCAN's rest on an extended curve.", "HSE06": 0.0, "DD-r²SCAN": 0.06, "HISS": 0.01, "r²SCAN": 0.0}, {"member": "(+1/0)", "note": "It lies on the quasi-cubic site of Si. Its own record has further notes. DD-r²SCAN's and HISS's rest on an extended curve."}, {"member": "(0/-1)", "note": "It lies on the quasi-cubic site of Si. Its own record has further notes. HSE06's, DD-r²SCAN's and r²SCAN's rest on an extended curve.", "HSE06": 0.02, "DD-r²SCAN": 0.0, "HISS": 0.01, "r²SCAN": 0.02}, {"member": "(-1/-2)", "note": "It lies on the quasi-cubic site of Si.", "HSE06": 0.07, "DD-r²SCAN": 0.01, "HISS": 0.03}]}, {"quantity": "the classical barrier to capturing a hole, in eV, where the level is in the gap and the curves give one under 2.5", "methods_and_checks": ["DFT, in supercells of 120 to 224 sites, with the screened hybrid HSE06, r²SCAN with 1/ε∞ of exact exchange (DD-r²SCAN), the middle-range hybrid HISS and plain r²SCAN. Each has its own band edges and its own curves, along the line between the two charges' minima. A small v is a vacancy. These missed their lab check: half of 16 in HSE06 were 0.12 to 2.3 eV where the measured activation energy is under 0.09, so a high one doesn't show that the real capture is slow."], "members": [{"member": "(+2/+1)", "note": "It lies on the quasi-cubic site of Si. Its own record has further notes.", "r²SCAN": 0.08}, {"member": "(+1/0)", "note": "It lies on the quasi-cubic site of Si. Its own record has further notes."}, {"member": "(0/-1)", "note": "It lies on the quasi-cubic site of Si. Its own record has further notes. HSE06's is over 2.5."}, {"member": "(-1/-2)", "note": "It lies on the quasi-cubic site of Si. HSE06's is over 2.5."}]}]}